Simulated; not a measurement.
{"formula": "Ba3Ge2As4", "space_group": "C2/c", "property": "band gap", "method": {"name": "HSE06, without phonons or spin–orbit coupling, but for the values that name the coupling", "program": "dft", "known_error": "In our tests on 150 semiconductors to which it gave 1 to 4 eV, HSE06 missed the measured gap by 0.3 eV on average, and was up to about 1 eV too narrow in ionic ones."}, "values": {"band_gap_eV": 1.18, "gap_type": "direct", "valence_top_at": "Γ", "conduction_bottom_at": "Γ", "least_direct_gap_eV": 1.18, "band_gap_with_spin_orbit_eV": 1.16}, "structure": {"cell": {"a": 9.673, "b": 17.657, "c": 7.741, "beta": 122.19}, "sites": [["Ba", "4e", 0, 0.0585, 0.25], ["Ba", "4e", 0, 0.566, 0.25], ["Ba", "4e", 0, 0.8115, 0.25], ["Ge", "8f", 0.1519, 0.3212, 0.3439], ["As", "8f", 0.2449, 0.4324, 0.2529], ["As", "8f", 0.2451, 0.1974, 0.2858]], "relaxed_in": "r²SCAN+rVV10", "starting_structure": "a calculated one from the Open Quantum Materials Database"}, "ground_state": {"method": "r²SCAN+rVV10", "program": "dft", "energy_above_hull_meV_per_atom": 0, "band_gap_eV": 0.86, "magnetic_order": "none"}, "notes_on_the_results": {"notes": ["The gap with spin–orbit coupling is HSE06's, less the 0.02 eV that the coupling takes from the gap in r²SCAN on this structure."]}, "run_times": {"this_property": ["HSE06 single point with band energies (18 atoms, 36 k-points, bands at 8 k-points): 73 s on 32 vCPUs (Intel Xeon).", "r²SCAN single point (18 atoms, 16 k-points): 19 s on 4 vCPUs (Intel Xeon).", "r²SCAN single point (18 atoms, 80 k-points): 12 s on 16 vCPUs (Intel Xeon).", "r²SCAN single point with band energies, 2 runs (18 atoms, 40 k-points): 12 s (bands at 15 k-points) and 32 s (bands at 79 k-points) on 16 vCPUs.", "r²SCAN+SOC single point with band energies (18 atoms, 36 k-points, with a search for the band edges over many further k-points): 70 s on 16 vCPUs (AMD EPYC).", "Together these used 74 vCPU-minutes.", "Of these, the runs added for a study of the band edges with spin–orbit coupling (methods run: r²SCAN, r²SCAN+SOC) used 35 vCPU-minutes.", "A calculation may also rest on runs that weren't added for it."]}}